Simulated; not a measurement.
{"formula": "Cs3Rb2KI6", "space_group": "C2/m", "property": "effective masses", "method": {"name": "r²SCAN+rVV10 without spin–orbit coupling or phonons, as the bare bands' conductivity masses, averaged over each edge's carriers at 300 K", "program": "The DFT code and BoltzTraP2 26.3.1", "known_error": "In our tests against HSE06 with spin–orbit coupling, r²SCAN's mean masses were 8% off for the electrons of 12 semiconductors and 13% off for the holes of nine, which were mostly too light."}, "notes": ["A carrier's mass is the harmonic mean over directions.", "The distance to the next band is the least at one k-point, among the states within 0.1 eV of the edge.", "Spin–orbit coupling on its heavy atoms can change the masses markedly.", "The remaining notes are on the crystal's structure and ground state.", "The gap of a halide in r²SCAN+rVV10 is typically 25 to 35% too narrow, by our tests.", "With spin–orbit coupling a gap in r²SCAN+rVV10 is usually too narrow, so it needn't be nearer the real one than the gap without."], "values": {"electron_mass_mₑ": 0.35, "electron_density_of_states_mass_mₑ": 0.35, "effective_density_of_conduction_states_at_300_K_per_cm3": 5.1e+18, "conduction_bottom_at": "Γ", "distance_to_the_next_conduction_band_eV": 0.47, "hole_mass_mₑ": 2.8, "hole_masses_by_direction_mₑ": {"along b": 2.7, "at 13° from c": 2.8, "at 13° from the normal to the bc plane": 3.0}, "hole_density_of_states_mass_mₑ": 4.7, "effective_density_of_valence_states_at_300_K_per_cm3": 2.5e+20, "valence_top_at": "Γ", "distance_to_the_next_valence_band_eV": 0.0}, "structure": {"cell": {"a": 22.972, "b": 5.241, "c": 10.556, "beta": 103.82}, "sites": [["Cs", "2a", 0, 0, 0], ["Cs", "4i", 0.3319, 0, 0.6651], ["Rb", "4i", 0.3346, 0, 0.1678], ["K", "2c", 0, 0, 0.5], ["I", "4i", 0.1597, 0, 0.5898], ["I", "4i", 0.1704, 0, 0.0754], ["I", "4i", 0.498, 0, 0.2667]], "relaxed_in": "r²SCAN+rVV10", "starting_structure": "a calculated one from the Alexandria database"}, "ground_state": {"method": "r²SCAN+rVV10", "program": "dft", "energy_above_hull_meV_per_atom": 25, "magnetic_order": "none"}, "run_times": {"this_property": ["r²SCAN+rVV10 single point with band energies, 6 runs (12 atoms, 25 k-points): from 9 s (bands at 33 k-points) to 65 s (bands at 320 k-points) on 16 vCPUs (Intel Xeon), summing to 3.6 min.", "BoltzTraP2, band interpolation and Boltzmann transport (12 atoms, 15 bands, 529 irreducible k-points): 14 s on 4 vCPUs (AMD EPYC).", "Together these used 59 vCPU-minutes."]}}